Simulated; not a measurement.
{"property": "binding of a point defect to a dislocation", "host": "AlSb", "host_structure": "zinc-blende", "dislocation": "90° Shockley partial", "burgers_vector": "1/6⟨112⟩, 2.52 Å long", "line": "⟨110⟩", "glide_plane": "{111}", "core": "Sb core", "form": "glide set, with the double-period reconstruction", "defect": "interstitial Cu", "series": ["Interstitials at the 90° Shockley partial (Sb core; double period) in AlSb, by defect", "Interstitial Cu at the dislocations of AlSb, by dislocation"], "definition": "The defect's energy in the perfect crystal less that at its best place found at the core, each over the same cell without it, so that a positive value means attraction. The defect is defined by the atoms added and removed, and may take any shape. The main value has the Fermi level 40% of the way up each method's own gap, which is about as near to the middle as the clean cores stay neutral in both r²SCAN and HSE06, and on each side the charge that HSE06 makes stable there, among those found. The cores' own bands keep their filling.", "cell": "A periodic cell of 576 atoms, 17.5 Å long along the line, has two straight dislocations of opposite sign, joined by a ribbon of intrinsic stacking fault. Each lies 21 Å from the nearest other, and the cell was strained to cancel its mean stress, except along the line. The two cores are chemically unlike, and can carry opposite charges, which shifts each one's electrostatic potential. One dislocation takes the defect.", "method": "Plane-wave PAW DFT in our DFT code, at 0 K, with no vibrations or spin–orbit coupling. Every run has a cutoff of 330 eV (the middle of its fade, and below the program's default for many elements), with our DFT code's larger frozen core for Sb, and Gaussian smearing of 0.01 eV. r²SCAN relaxed the structures, at its own lattice. The values in HSE06 and a dielectric-dependent r²SCAN hybrid (9.7% exact exchange, which is 1/ε∞ in r²SCAN) are single points on those. Each supercell's energy follows our DFT code's search for lower electronic states, magnetic ones included. The reference is a perfect supercell of 576 atoms with the same length along the line. Forces are under 0.02 eV/Å, at the k-point (¼, ¼, ¼). Charged cells have Kumagai and Oba's correction, with r²SCAN's static permittivity (a mean of 11.6), and the two cells are aligned by the potential at the atoms farthest from the cores. A charge counts only where our own test finds its carriers bound to the defect, and not spread through the cell or along a core. A carrier that only a hybrid's own relaxation would trap is missed.", "search": "At the core the learned potential PET-MAD made 96 relaxations, from unlike hollows and other places and from random leaps. At each charge of the main search another learned potential relaxed 76 starts. In 192 more in all, the interstitial had changed places with a near atom. DFT relaxed 45 structures: the lowest of those, and at other charges its own lowest and some with a bond opened, and some for their likeness to the crystal's best. The perfect crystal was searched likewise, with 13 in DFT.", "known_errors": "This kind of calculation missed its small check against measurements. In Si, r²SCAN binds neutral O 44% and neutral B 90% more strongly than measured, and neutral Au 53% more weakly, though measurements average over sites. A weaker check of sites, mostly against images of nitride alloys, passed with 9 of 10: in eight cases in GaN, AlN and diamond (four from one experiment) r²SCAN puts the solute on the observed side of the core, as its size alone would, and in GaN it picks the dislocation that gathers more Al, but not the one that gathers more Mg. Binding energies in other hosts, and the charge levels, are unchecked. In 15 repeats, a cell with 1.8 times the atoms changed r²SCAN's binding by 0.025 eV (3%) on average, and by up to 0.08 eV (20%) for a charged dopant in GaAs. In 5, a longer line changed it by 0.016 eV (1%) on average. In 29 random cases, two searches from different seeds, one twice as wide and neither with exchanges of atoms, gave main values within 0.05 eV in 25. For a vacancy and an interstitial in SiC they differed by 0.6 and 0.7 eV (19 and 66%). In 6 cases the energy at some charge differed by over 0.1 eV, so the other charges and the levels are less sure. On 67 bindings in 14 semiconductors, r²SCAN in VASP differed by 0.024 eV (2%) on average, and at most by 0.18 eV (43%), for Cu in InP. That leaves out five in which VASP ended in another spin state, and those in which it gave no value. In 58 tests of r²SCAN, PBEsol and RPBE on small cells, these settings gave forces within 0.5% of those at 600 eV with the default cores.", "doubts": ["A charged defect's binding here includes the electrostatic potential of a charged line, which depends on the distance to the other core, and in a real crystal on its screening.", "Some of these results are doubtful; see the notes after them."], "charge": {"at_the_core": -1, "in_the_perfect_crystal": 1}, "binding_energy_eV": {"r²SCAN": 0.98, "HSE06": 0.65, "dielectric-dependent r²SCAN hybrid": 0.86}, "by_charge": {"+3": {"r²SCAN at the core": "changes the other dislocation's bonds, probably by passing carriers to it", "r²SCAN in the perfect crystal": "leaves holes in a band"}, "+1": {"r²SCAN at the core": "3 Al + 3 Sb at 2.54–2.80 Å, 0.0 μB", "r²SCAN in the perfect crystal": "3 Sb + 3 Al at 2.62 Å, 0.0 μB", "binding_eV": {"r²SCAN": -0.01, "HSE06": -0.05}}, "0": {"r²SCAN at the core": "3 Al + 3 Sb at 2.52–2.73 Å, 1.0 μB, and metastable, as freeing carriers to a band gains 0.19 eV", "r²SCAN in the perfect crystal": "3 Al + 3 Sb at 2.55–2.78 Å, 1.0 μB"}, "−1": {"r²SCAN at the core": "1 Al + 3 Sb at 2.36–2.59 Å, 0.0 μB", "r²SCAN in the perfect crystal": "1 Al + 4 Sb at 2.37–2.67 Å, 0.0 μB", "binding_eV": {"r²SCAN": 1.84, "HSE06": 1.71}}, "−2": {"r²SCAN at the core": "1 Al + 3 Sb at 2.38–2.57 Å, 1.0 μB", "r²SCAN in the perfect crystal": "not calculated"}, "−3": {"r²SCAN at the core": "1 Al + 3 Sb at 2.34–2.61 Å, 0.0 μB", "r²SCAN in the perfect crystal": "leaves electrons in a band"}}, "charge_levels": {"about": "Transitions between the charges that count, in eV above the perfect crystal's valence edge, so with no shallow, hydrogen-like ones. HSE06 has only the charges that r²SCAN makes stable, or nearly so, in or near its gap, at the core or in the crystal. The core's are given only within the window in which the clean core stays neutral, as judged by the clean array's bands and by opening a bond to trap two carriers. Here it's narrowed by a deeper trap, which separate runs found by relaxing a guest's charged form without the guest.", "r²SCAN": {"crystal's_gap": 1.52, "in_the_perfect_crystal": {"+1/−1": 1.04}, "window": [0.31, 0.63], "at_the_core": {"−1/−3": 0.55}, "binding_eV_with_the_Fermi_level_at_the_window's_ends": [0.39]}, "HSE06": {"crystal's_gap": 1.79, "in_the_perfect_crystal": {"+1/−1": 1.24}, "window": [0.31, 0.85], "at_the_core": {"+1/−1": 0.36, "−1/−3": 0.76}, "binding_eV_with_the_Fermi_level_at_the_window's_ends": [-0.05]}}, "by_place": {"about": "r²SCAN's binding at each unlike place that it relaxed, with the charge +1 there and in the perfect crystal. It leaves out 4 where the defect didn't hold that charge or the other dislocation changed, which may be lower.", "columns": ["x from the core's middle (Å)", "y", "the clean site's volume (% over the crystal's)", "nearest atoms", "binding (eV)"], "rows": [[6.0, 0.0, 0.0, "3 Al + 3 Sb at 2.54–2.80 Å", -0.01], [4.9, -1.8, -0.5, "4 Al + 4 Sb at 2.44–3.04 Å", -0.03], [-0.2, 1.7, 4.2, "2 Al + 3 Sb at 2.46–2.66 Å", -0.05], [5.2, -1.9, -0.3, "3 Al + 3 Sb at 2.53–2.73 Å", -0.05], [3.8, 1.8, 1.2, "4 Al + 3 Sb at 2.49–2.99 Å", -0.08], [1.5, -5.5, -3.1, "3 Al + 3 Sb at 2.57–2.69 Å", -0.17], [1.6, 3.4, 4.3, "3 Sb + 3 Al at 2.63–2.78 Å", -0.21], [-2.1, 1.6, 4.9, "2 Al + 3 Sb at 2.61–2.84 Å", -0.3]]}, "structures_in_r²SCAN": {"about": "Of the main states. Atoms are given in Å from the guest, with z along the line, and at the core y normal to {111}. The crystal's nearest neighbours are 2.68 Å apart. An interstitial's clean site is the six nearest atoms of the clean cell. A Löwdin charge depends on its basis, and suits only a comparison of the two places.", "clean_core": {"period_ang": 8.74, "in_8.74_ang_of_line": {"rings_of_3_4_5_or_7_atoms": {"5": 4, "7": 8}, "atoms_without_their_four_usual_neighbours": {"Sb bonded to 3 Al and 1 Sb": 4}}, "shortest_and_longest_bonds_ang": {"Al–Sb": [2.61, 2.79], "Sb–Sb": [2.9, 2.9]}, "least_and_greatest_bond_angle_deg": [95, 133]}, "at_the_core": {"ang_from_the_core's_middle": 5.2, "side": "level with its middle", "clean_site's_Voronoi_volume_percent_over_the_crystal's": 0.7, "electron's_potential_energy_at_the_clean_site_over_the_far_atoms'_eV": -0.29, "nearest_atoms": "1 Al + 3 Sb at 2.36–2.59 Å", "host_atoms_that_moved_over_0.3_bonds": 5, "Lowdin_charge_e": 0.69, "moment_added_to_the_cell_muB": 0.0, "charge_correction_eV": 0.06, "atoms": ["Cu 0.00 0.00 0.00", "Al -2.16 0.96 0.05", "Sb 2.44 -0.22 0.23", "Sb -0.57 -0.22 -2.43", "Sb -1.27 -0.17 2.25", "Al -1.02 -2.85 -2.12", "Sb 0.09 -3.74 0.13", "Sb -1.29 3.51 0.09", "Al -1.16 -2.81 2.29", "Al 2.59 -2.86 0.18", "Al 3.42 0.79 -1.99", "Al 3.39 0.85 2.42", "Al 1.41 4.25 0.14", "Al -0.25 0.94 4.39", "Sb 2.05 -0.23 -4.02", "Sb -4.61 -0.06 0.26"]}, "in_the_perfect_crystal": {"nearest_atoms": "3 Sb + 3 Al at 2.62 Å", "host_atoms_that_moved_over_0.3_bonds": 0, "Lowdin_charge_e": 0.74, "moment_added_to_the_cell_muB": 0.0, "charge_correction_eV": 0.06, "atoms": ["Cu 0.00 0.00 0.00", "Sb 1.94 1.37 -1.11", "Sb -1.94 1.37 1.12", "Sb -0.64 -2.28 -1.11", "Al 0.66 2.27 1.14", "Al -1.92 -1.38 1.14", "Al 1.95 -1.38 -1.09", "Sb -1.89 1.33 -3.26", "Al 0.63 2.24 -3.30", "Al -1.91 -1.34 -3.30", "Al -3.17 2.24 -1.11", "Al 1.91 -1.35 3.30", "Sb 1.91 1.33 3.31", "Sb -0.62 -2.25 3.31", "Sb 3.17 -2.25 1.12"]}}, "notes_on_the_results": {"doubts": ["Atoms over two bonds from the defect moved by up to 1.7 Å, so the core has shifted or been rebuilt, and the value holds for one defect in each 17 Å of line."]}, "run_times": ["r²SCAN relaxation of the host alone in the dipole's cell, with a search for lower electronic states, in our DFT code (576 atoms): 659 s on 32 vCPUs (AMD EPYC).", "a search of a defect's sites and shapes, with the learned potential PET-MAD, 2 runs (576 atoms): 221 to 297 s each on 16 vCPUs (AMD EPYC, Intel Xeon).", "r²SCAN relaxation of the defect in the dipole's cell, with a search for lower electronic states, in our DFT code, 45 runs (577 atoms): 58 to 271 s each on one H100.", "relaxations with a learned potential, and not DFT, 16 runs (577 atoms): 3 to 29 s each on one shared H100.", "r²SCAN relaxation of the host after the guest has left, in the dipole's cell, with a search for lower electronic states, in our DFT code, 6 runs (576 atoms): 46 to 110 s each on one H100.", "HSE06 single point of the defect in the dipole's cell, with a search for lower electronic states, in our DFT code, 5 runs (577 atoms): 86 to 90 s each on one H100.", "HSE06 single point of the host alone in the dipole's cell, with a search for lower electronic states, in our DFT code (576 atoms): 63 s on one H100.", "r²SCAN relaxation of carriers that the clean core traps, in the dipole's cell, with a search for lower electronic states, in our DFT code, 2 runs (576 atoms): 58 to 95 s each on one H100.", "HSE06 single point of carriers that the clean core traps, in the dipole's cell, with a search for lower electronic states, in our DFT code (576 atoms): 68 s on one H100.", "dielectric-dependent r²SCAN hybrid single point of the defect in the dipole's cell, with a search for lower electronic states, in our DFT code (577 atoms): 105 s on one H100.", "dielectric-dependent r²SCAN hybrid single point of the host alone in the dipole's cell, with a search for lower electronic states, in our DFT code (576 atoms): 90 s on one H100.", "r²SCAN relaxation of the host alone in the perfect supercell, with a search for lower electronic states, in our DFT code (576 atoms): 31 s on one H100.", "r²SCAN relaxation of the defect in the perfect supercell, with a search for lower electronic states, in our DFT code, 13 runs (577 atoms): 45 to 68 s each on one H100.", "HSE06 single point of the defect in the perfect supercell, with a search for lower electronic states, in our DFT code, 3 runs (577 atoms): 81 to 93 s each on one H100.", "HSE06 single point of the host alone in the perfect supercell, with a search for lower electronic states, in our DFT code (576 atoms): 67 s on one H100.", "dielectric-dependent r²SCAN hybrid single point of the defect in the perfect supercell, with a search for lower electronic states, in our DFT code (577 atoms): 98 s on one H100.", "dielectric-dependent r²SCAN hybrid single point of the host alone in the perfect supercell, with a search for lower electronic states, in our DFT code (576 atoms): 93 s on one H100."]}